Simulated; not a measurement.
{"formula": "DyFe2PaO8", "space_group": "I-4m2", "property": "effective masses", "method": {"name": "r²SCAN+U without spin–orbit coupling or phonons, as the bare bands' conductivity masses, averaged over each edge's carriers at 300 K", "program": "Our DFT code and BoltzTraP2 26.3.1", "known_error": "We have no test on magnets or on f bands, whose masses depend strongly on the functional and the U."}, "notes": ["A carrier's mass is the harmonic mean over directions.", "The distance to the next band is the least at one k-point, among the states within 0.1 eV of the edge.", "The masses are averaged over magnetic domains.", "Real 4f levels, which are left out, can lie within the gap, and then take the place of a band edge.", "The moments are held in their order, which a real crystal may have lost at 300 K. Another order, even of nearly the same energy, can halve or double a heavy mass.", "These masses can depend strongly on the U, and with the same U two codes differed by a quarter in one of our tests. Real carriers in such a crystal may hop as small polarons, which are left out.", "In reality an actinide's 5f bands are much changed by spin–orbit coupling and by correlation, which are left out, so the figures for any edge that is made of them are only a rough guide.", "The remaining notes are on the crystal's structure and ground state.", "Few compounds of Pa have been made, so a missing competing phase is likelier than usual.", "Dy is calculated as trivalent, with its 4f electrons held in the core, so their moment and levels are left out. Its PAW file is pslibrary's, regenerated with an added f projector that was set by agreement with VASP.", "The ground state's band edges weren't searched for again with spin–orbit coupling, so its gap with that may be too wide. VASP's runs for spin–orbit coupling didn't start from the ground state's filling of the orbitals, and with a U they may have ended in others.", "In our tests on oxides, the gap in r²SCAN with a U missed measured ones by 0.5 eV on average, and was about as often too wide as too narrow.", "The ground state's values with spin–orbit coupling are our DFT code's without it, plus the changes that VASP finds in r²SCAN+U, since our DFT code can't add it with our PAW files that hold 4f electrons in the core.", "r²SCAN+U can choose the wrong magnetic order, or give one to a crystal that really has none."], "caution": "Some of these results are doubtful; see the notes after them.", "structure": {"cell": {"a": 6.998, "c": 6.55}, "sites": [["Dy", "2a", 0, 0, 0], ["Fe", "2b", 0, 0, 0.5], ["Fe", "2c", 0, 0.5, 0.25], ["Pa", "2d", 0, 0.5, 0.75], ["O", "8i", 0.1933, 0, 0.3013], ["O", "8i", 0.3247, 0, 0.9307]], "relaxed_in": "r²SCAN+U (U = 2.5 eV on Fe)", "starting_structure": "a calculated one from the Alexandria database"}, "values": {"electron_mass_mₑ": 2.9, "electron_masses_by_direction_mₑ": {"in the ab plane": 2.0, "along c": 19}, "electron_density_of_states_mass_mₑ": 7.2, "effective_density_of_conduction_states_at_300_K_per_cm3": 4.8e+20, "distance_to_the_next_conduction_band_of_its_spin_eV": 0.09, "hole_mass_mₑ": 1.5, "hole_masses_by_direction_mₑ": {"in the ab plane": 1.1, "along c": 4.9}, "hole_density_of_states_mass_mₑ": 2.2, "effective_density_of_valence_states_at_300_K_per_cm3": 8.3e+19, "distance_to_the_next_valence_band_of_its_spin_eV": 0.12}, "ground_state": {"method": "r²SCAN+U", "program": "our DFT code", "energy_above_hull_meV_per_atom": 195, "magnetic_order_without_4f_moments": "antiferromagnetic"}, "notes_on_the_results": {"notes": ["The gap of these bands, 0.50 eV, is well under HSE06's, 1.55, but HSE06 can overstate the gaps of such compounds, so either may be the nearer.", "The real crystal may be a metal, without these band edges.", "The magnetic cell is twice as large as the crystal's primitive cell. That folds the bands, so the next band can be the same one, brought from another wavevector.", "The remaining notes are on the crystal's structure and ground state.", "In its magnetic order, a distortion shifts atoms by up to 0.01 Å, which is averaged out in the structure that is given."]}, "run_times": {"this_property": ["Our DFT code, r²SCAN+U single point with band energies, 5 runs (24 atoms, 128 k-points, spin-polarised): from 2.3 min (bands at 57 k-points) to 8.5 min (bands at 320 k-points) on 16 vCPUs (Intel Xeon), summing to 29 min.", "BoltzTraP2, band interpolation and Boltzmann transport (24 atoms, 8 bands, 573 irreducible k-points): 6 s on 4 vCPUs (AMD EPYC).", "Together these used 7.7 vCPU-hours."]}}